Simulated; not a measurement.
{"formula": "Ni9Al2Sb", "space_group": "P4/mmm", "property": "relaxed structure and formation energy", "method": {"name": "r²SCAN", "program": "dft", "known_error": "On magnetic metals in our tests, it missed measured formation enthalpies by 0.08 eV per atom and volumes by 2% on average. Its competing phases and elements may have used any of our builds. Put on one zero, their energies agreed within 0.13 meV per atom in nine of ten, but about one magnetic run in fifty ended in another state."}, "notes": ["A learned potential took the relaxation's first steps, and DFT finished it. No distortion of lower symmetry was looked for, except any that an order of spins or orbitals brings, so the crystal may be unstable against one.", "The values with spin–orbit coupling rest on a further run, with no atom moved and the spins started along c. All the others leave it out.", "The hull is built from a list of measured and predicted phases of these elements, in the same method. Most of those were relaxed by a learned potential and then loosely by DFT, which in a few left the potential's cell as it was.", "In our tests the cohesive energies of 22 transition metals missed by 0.4 eV per atom on average, and a compound carries its elements' errors in proportion.", "The states at the Fermi level are averaged over about 0.1 eV.", "A label such as Ni1 counts that element's sites, in the structure's order.", "The formation energy is relative to ferromagnetic fcc Ni, fcc Al and rhombohedral Sb.", "Our list of phases has no other structure of this formula, so none was compared."], "caution": "Some of these results are doubtful; see the notes after them.", "values": {"formation_energy_eV_per_atom": -0.318, "energy_above_hull_meV_per_atom": 7, "cohesive_energy_eV_per_atom": 4.62, "band_gap_eV": 0.0, "states_at_fermi_level_per_eV_per_atom": 0.48, "unenhanced_sommerfeld_coefficient_mJ_per_K2_per_mol_of_atoms": 1.13, "density_g_per_cm3": 8.48, "volume_Å3_per_atom": 11.49, "magnetic_order": "antiferromagnetic", "kind_of_order_is_decided_in_this_method": false, "net_moment_μB_per_formula_unit": 0.0, "formation_energy_with_spin_orbit_eV_per_atom": -0.317, "band_gap_with_spin_orbit_eV": 0.0, "states_at_fermi_level_with_spin_orbit_per_eV_per_atom": 0.48, "dimensions_of_bonding": 3, "is_polar": false, "nearest_neighbours_Å": {"Ni–Al": 2.48, "Ni–Ni": 2.48, "Ni–Sb": 2.54}, "neighbours": {"Ni1": "4 Sb at 2.54 Å and 8 Ni at 2.61 Å [cuboctahedron]", "Ni2": "4 Al at 2.48 Å and 8 Ni (4 at 2.50 and 4 at 2.54 Å) [cuboctahedron]", "Ni3": "8 Ni (4 at 2.48 and 4 at 2.50 Å) and 4 Al at 2.54 Å [cuboctahedron]", "Ni4": "8 Ni (2 at 2.48, 4 at 2.54 and 2 at 2.61 Å), 2 Al at 2.50 Å and 2 Sb at 2.61 Å [cuboctahedron]", "Al": "12 Ni (4 at 2.48, 4 at 2.50 and 4 at 2.54 Å) [cuboctahedron]", "Sb": "12 Ni (4 at 2.54 and 8 at 2.61 Å) [cuboctahedron]"}, "shortest_distances_of_other_pairs_Å": {"Al–Al": 3.42, "Sb–Sb": 3.59, "Al–Sb": 3.64}, "lowest_mixture_of_other_formulas": [{"formula": "Ni3Al", "space_group": "Pm-3m", "share_of_atoms": 0.667, "formation_energy_eV_per_atom": -0.424, "structure_is_from": "the Materials Project"}, {"formula": "NiSb", "space_group": "P6_3/mmc", "share_of_atoms": 0.167, "formation_energy_eV_per_atom": -0.255, "structure_is_from": "the Materials Project"}, {"formula": "Ni", "share_of_atoms": 0.167}], "energy_above_that_mixture_meV_per_atom": 7}, "structure": {"cell": {"a": 3.589, "c": 10.705}, "sites": [["Ni", "1a", 0, 0, 0], ["Ni", "2e", 0, 0.5, 0.5], ["Ni", "2g", 0, 0, 0.3376], ["Ni", "4i", 0, 0.5, 0.1772], ["Al", "2h", 0.5, 0.5, 0.3404], ["Sb", "1c", 0.5, 0.5, 0]], "relaxed_in": "r²SCAN", "before_relaxation": {"source": "a calculated one from the Alexandria database", "space_group": "P4/mmm", "cell": {"a": 3.632, "c": 10.798}, "sites": [["Ni", "1a", 0, 0, 0], ["Ni", "2e", 0, 0.5, 0.5], ["Ni", "2g", 0, 0, 0.3375], ["Ni", "4i", 0, 0.5, 0.1772], ["Al", "2h", 0.5, 0.5, 0.3408], ["Sb", "1c", 0.5, 0.5, 0]]}}, "notes_on_the_results": {"notes": ["The relaxed crystal is itself among the listed phases, one from Alexandria.", "The magnetic order is undecided, since the lowest states are too close to rank with confidence. DFT often gives a metal weak moments that the real one lacks, so this one's may not be real."]}, "run_times": {"relaxation_and_ground_state": ["The learned potential PET-OMat, first guess at the structure, which DFT may not use (12 atoms): 10 s on 4 vCPUs (AMD EPYC).", "r²SCAN single point, 7 runs (12 atoms): from 10 s (324 k-points, light settings) to 38 s (324 k-points, spin-polarised, light settings) on 4 vCPUs (AMD EPYC), summing to 2.6 min.", "r²SCAN single point, 8 runs (spin-polarised): from 13 s (12 atoms, 324 k-points, light settings) to 56 s (24 atoms, 200 k-points, light settings) on 16 vCPUs (AMD EPYC), summing to 3.9 min.", "r²SCAN relaxation (12 atoms, 300 k-points, spin-polarised, 5 steps): 14 s on 16 vCPUs (AMD EPYC).", "r²SCAN single point, 5 runs (spin-polarised, light settings): from 53 s (12 atoms, 324 k-points) to 3.3 min (24 atoms, 192 k-points) on 16 vCPUs (AMD EPYC), summing to 9.2 min.", "r²SCAN single point with band energies (24 atoms, 392 k-points, bands at 100 k-points, spin-polarised): 48 s on 16 vCPUs (AMD EPYC).", "r²SCAN single point with density of states (24 atoms, 98 k-points, 784-point k-mesh for the density of states, spin-polarised): 50 s on 16 vCPUs (Intel Xeon).", "r²SCAN+SOC single point with density of states (24 atoms, 98 k-points, 784-point k-mesh for the density of states): 2.1 min on 16 vCPUs (AMD EPYC).", "Together these used 4.7 vCPU-hours."]}}